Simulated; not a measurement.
{"formula": "Sr3Al2N4", "space_group": "C2/c", "property": "dielectric response", "method": {"name": "r²SCAN perturbation theory, at 0 K", "program": "dft", "known_error": "In our tests against measurements, in r²SCAN, electronic permittivities of main-group and closed-shell compounds were typically 4% too high (65 crystals), and static ones under 20 were 4% off (85, mostly measured at room temperature)."}, "notes": ["The indices and the reflectance, at normal incidence, hold well below the gap and above the vibrations, and the polarisability is by Clausius and Mossotti's relation. A single permittivity is a mean over directions, and the single index and the reflectance follow from the mean electronic permittivity. The principal indices are listed lowest first, and the birefringence is their spread.", "Tensors have x along a and y in the plane of a and b, and a Born tensor is that of the atom at its site's listed position, with a row for each direction of the field. An element's sites are numbered in the structure's order.", "The listed frequencies are harmonic, at Γ and transverse, with each degenerate set given once. Stability away from Γ wasn't calculated.", "The remaining notes are on the crystal's structure and ground state.", "The gap in r²SCAN is typically 20 to 30% too narrow, by our tests."], "caution": "Some of these results are doubtful; see the notes after them.", "structure": {"cell": {"a": 11.154, "b": 8.613, "c": 5.718, "beta": 93.56}, "sites": [["Sr", "4e", 0, 0.1022, 0.25], ["Sr", "8f", 0.1207, 0.3614, 0.5597], ["Al", "8f", 0.2082, 0.1183, 0.9239], ["N", "8f", 0.1281, 0.3102, 0.0178], ["N", "8f", 0.1726, 0.0631, 0.6033]], "relaxed_in": "r²SCAN", "starting_structure": "a calculated one from the Alexandria database"}, "values": {"static_permittivity": 17.3, "electronic_permittivity": 5.19, "ionic_permittivity": 12.1, "refractive_index": 2.28, "principal_refractive_indices": [2.246, 2.289, 2.3], "birefringence": 0.054, "reflectance_below_the_gap": 0.152, "electronic_polarisability_Å3_per_formula_unit": 19.1, "static_permittivity_tensor": [[16.6, 0, 1.2], [0, 16.5, 0], [1.2, 0, 18.8]], "electronic_permittivity_tensor": [[5.28, 0, -0.06], [0, 5.24, 0], [-0.06, 0, 5.06]], "born_charges_e": [{"site": "Sr1", "mean": 2.45, "tensor": [[3.02, 0, -0.14], [0, 2.04, 0], [-0.01, 0, 2.27]]}, {"site": "Sr2", "mean": 2.46, "tensor": [[2.41, 0.25, -0.08], [0.19, 2.57, -0.12], [-0.03, -0.09, 2.4]]}, {"site": "Al", "mean": 2.24, "tensor": [[1.88, 0.14, 0.04], [0.23, 2.57, 0.13], [-0.1, 0.12, 2.25]]}, {"site": "N1", "mean": -2.93, "tensor": [[-3.19, 0, 0.17], [-0.05, -3.07, -0.06], [0.09, -0.16, -2.54]]}, {"site": "N2", "mean": -2.98, "tensor": [[-2.62, -0.06, -0.06], [0, -3.09, -0.39], [0.04, -0.39, -3.24]]}], "infrared_active_frequencies_cm-1": [84, 85, 115, 135, 141, 164, 185, 202, 240, 277, 279, 305, 366, 386, 434, 457, 471, 500, 517, 555, 586, 592, 639, 696], "permittivity_that_each_adds": [0.01, 0.88, 0.25, 0.29, 2.12, 0.24, 1.33, 1.88, 1.85, 0.12, 0.28, 0.08, 0.0, 0.02, 0.04, 0.59, 0.14, 0.67, 0.22, 0.41, 0.24, 0.0, 0.36, 0.09], "other_optical_frequencies_cm-1": [89, 90, 112, 127, 145, 163, 166, 169, 176, 255, 272, 273, 321, 331, 381, 398, 418, 443, 457, 463, 503, 537, 550, 580, 598, 642, 720], "highest_polar_longitudinal_frequency_cm-1": 741}, "ground_state": {"method": "r²SCAN", "program": "dft", "energy_above_hull_meV_per_atom": 49, "magnetic_order": "none"}, "notes_on_the_results": {"notes": ["The k-mesh may be coarse for the vibrations. It wasn't refined further, since a small error in their forces would change the static permittivity by under 4%.", "Of the 12.1 that the ions add to the mean permittivity, 2.12 comes from the vibration at 141 cm⁻¹ (kinetic energy 55% Sr, 24% N and 21% Al), 1.88 from that at 202 cm⁻¹ (37% Sr, 34% N and 29% Al) and 1.85 from that at 240 cm⁻¹ (43% N, 38% Sr and 18% Al). The lowest vibration that adds 0.1 or more is at 85 cm⁻¹ (90% Sr), and adds 0.88. The polar vibrations' mean frequency, weighted by what each adds and taken over inverse squares, is 173 cm⁻¹.", "The lowest optical vibration's kinetic energy is 97% Sr, and the highest one's 84% N and 16% Al.", "The structure's symmetry forbids piezoelectricity.", "The remaining notes are on the crystal's structure and ground state.", "The crystal lies 49 meV per atom above another structure of this formula, one from the Materials Project in space group Pnna."]}, "run_times": {"this_property": ["r²SCAN DFPT Γ-point phonons, permittivity and Born charges with their ground state (18 atoms, 60 k-points, further k-points of its own for the field's response): 92 s on 16 vCPUs (Intel Xeon)."]}}